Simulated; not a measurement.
{"formula": "WMoS4", "space_group": "Cmm2", "property": "point defect", "of": {"defect": "interstitial H"}, "method": {"name": "r²SCAN+rVV10 supercell at one k-point, searched from several starting structures in PBEsol, corrected for its size, and set against HSE06's band edges", "program": "VASP 6.6.1, with our DFT code for the band edges and the permittivity, and pydefect 0.10.1 for the correction", "known_error": "This sort of defect wasn't checked systematically, but donors' levels deeper than 0.1 eV were 0.4 eV from measured ones on average, and anion vacancies' 0.6 eV; formation energies were 0.5 eV off for Schottky and Frenkel pairs, nearly all in halides, and a like calculation of neutral oxygen vacancies was 0.8 eV off."}, "notes": ["Charges from +1 to −1 were calculated, in a supercell of 48 atoms whose images lie 9.6 Å apart. There, at one mean-value k-point, away from Γ, VASP relaxed 14 defect structures with PBEsol, and then, with r²SCAN+rVV10, the best at each charge that the defect held. A relaxation stops, often at its first step in the second functional, once it is predicted to gain under 4 meV more in the first or 8 meV in the second, and that gain is counted. One that runs out of steps may have up to 50 meV left. The size correction (after Kumagai and Oba) uses a static permittivity of 5.3 to 14.0 by axis.", "H₂ is taken as no richer than at 1000 K and 1 bar, and all else is at 0 K. Steam and hydrogen's other gaseous compounds are counted only as solids at 0 K, so in a crystal that hydrogen reduces easily the true formation energy is higher.", "Only its likeliest places were calculated, so a lower one may have been missed. Only the nearest neighbours are listed, so longer bonds may be left out."], "caution": "The crystal's structure or ground state is in some doubt; see the notes after the results.", "values": {"host_band_gap_eV": 1.53, "stable_charges": [1, 0, -1], "transition_levels": [{"charges": "+1/0", "above_valence_band_eV": 0.91, "below_conduction_band_eV": 0.62}, {"charges": "0/-1", "above_valence_band_eV": 1.17, "below_conduction_band_eV": 0.37}], "formation_energy_with_fermi_level_at_valence_band_top_eV": {"+1": 1.36, "0": 2.27, "-1": 3.43}, "formation_energy_with_fermi_level_in_mid_gap_eV": 2.13, "growth_for_these_energies": {"favours_the_defect": "most", "chemical_potentials_from_elements_at_0_K_eV": {"H": -0.71}, "in_equilibrium_with": ["H₂ gas at 1000 K and 1 bar"]}, "unpaired_electrons": {"+1": 0, "0": 1, "-1": 0}, "capture_of_a_carrier": {"charge_before": 0, "captures": "hole", "zero_phonon_line_eV": 0.91, "relaxation_energy_eV": 0.4, "mean_phonon_energy_meV": 54, "huang_rhys_factor": 7.4, "classical_barrier_to_nonradiative_capture_eV": 0.16, "emission_peak_if_radiative_eV": 0.5, "emission_width_at_300_K_eV": 0.39}}, "structure": {"cell": {"a": 3.179, "b": 12.644, "c": 5.488}, "sites": [["W", "2a", 0, 0, 0], ["Mo", "2b", 0, 0.5, 0.4978], ["S", "4e", 0, 0.1233, 0.3318], ["S", "4e", 0, 0.3769, 0.833]], "relaxed_in": "r²SCAN+rVV10", "starting_structure": "a calculated one from the Open Quantum Materials Database"}, "ground_state": {"method": "r²SCAN+rVV10", "program": "our DFT code", "energy_above_hull_meV_per_atom": 3, "magnetic_order": "none"}, "notes_on_the_results": {"notes": ["Aligned by the mean electrostatic potential, HSE06's valence-band top lies 0.26 eV below r²SCAN+rVV10's, and its conduction-band bottom 0.19 eV above r²SCAN+rVV10's, whose gap is 1.08 eV with the supercell's settings. These values leave out spin–orbit coupling, which narrows the ground state's gap by 0.05 eV. Unless it is said below, a deep level stays put while those edges move, so its depth changes by that edge's shift.", "At a charge of +1, it has 1 S at 1.39 Å. At a charge of 0, with one unpaired electron and 58% of the atoms' spin on one Mo, it has 1 S at 1.43 Å. At a charge of −1, it has 1 S at 1.43 Å.", "At a charge of 0 the defect can capture a hole from the valence-band top, which frees 0.91 eV. The atoms then move, by 2.0 amu^½ Å in mass-weighted distance, and give 0.40 eV to phonons, so the emission peaks at 0.50 eV. By the forces that set off that motion, the phonons' mean energy is 54 meV, and so the Huang–Rhys factor is 7.4. That makes the band 0.35 eV wide at half its height in the cold, and 0.39 eV at 300 K. The two states' parabolas cross 0.16 eV up, which is the classical barrier to capture without light. Any error in HSE06's gap passes into these energies. Stiff modes rule the phonons' mean energy, so the Huang–Rhys factor is a lower bound. In our tests in GaN, this method's emission peaks were 0.15 to 0.9 eV too low.", "In r²SCAN+rVV10 the lowest state at a charge of −1 came from the proton's own structure, and lies 0.83 eV below the best from the other starting structures. From +1 to that state the H stays bonded to S, and one Mo–S bond lengthens from 2.41 to 2.76 Å.", "H is bonded at −1 as it is at +1, so it isn't a hydride there, and the two electrons are on the host.", "The remaining notes are on the crystal's structure and ground state.", "At its size, the gap in r²SCAN+rVV10 is typically 20 to 40% too narrow, by our tests, and can be under half the real one."]}, "run_times": {"this_property": ["Our DFT code, r²SCAN single point, 2 runs (6 atoms): 5 s (120 k-points) and 9 s (360 k-points) on 4 vCPUs (AMD EPYC).", "Our DFT code, r²SCAN single point with band energies, 4 runs (6 atoms): from 6 s (120 k-points, bands at 35 k-points) to 8 s (162 k-points, bands at 4 k-points) on 4 vCPUs (AMD EPYC), summing to 30 s.", "Our DFT code, HSE06 single point with band energies (6 atoms, 162 k-points, bands at 3 k-points): 60 s on 16 vCPUs (AMD EPYC).", "Our DFT code, r²SCAN DFPT Γ-point phonons, permittivity and Born charges with their ground state (6 atoms, 160 k-points, further k-points of its own for the field's response): 25 s on 16 vCPUs (AMD EPYC).", "pydefect, finite-size charge corrections, 17 runs: 2 to 3 s each on 4 vCPUs, summing to 42 s.", "Its runs, timed or not, include those on the perfect crystal, and any on an element, but not those behind its hull of competing phases."]}}